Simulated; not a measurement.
{"formula": "C10H10FNO3S", "space_group": "P-1", "property": "spin–orbit splittings at the band edges", "method": {"name": "r²SCAN with spin–orbit coupling", "program": "dft", "known_error": "In our tests on 11 semiconductors with no atom heavier than tellurium, r²SCAN's split-off energies were typically 5% under the measured ones (in Carrier and Wei, arXiv:cond-mat/0403409), while its gaps are usually too narrow, and its spin splittings have had only one test against measurement (Sakano et al., arXiv:1205.3005)."}, "notes": ["The bands, and so the gap, were made self-consistent with spin–orbit coupling, with no atom moved.", "The crystal has an inversion, which with time reversal keeps every level twofold, so no band's spins are split.", "Coordinates of k are in the reciprocal axes of the conventional cell."], "caution": "The crystal's structure or ground state is in some doubt; see the notes after the results.", "structure": {"cell": {"a": 8.143, "b": 8.197, "c": 8.634, "alpha": 90.29, "beta": 117.3, "gamma": 97.72}, "sites": [["C", "2i", 0.0168, 0.2301, 0.4495], ["C", "2i", 0.0739, 0.0141, 0.2424], ["C", "2i", 0.1081, 0.9869, 0.7874], ["C", "2i", 0.134, 0.8768, 0.6806], ["C", "2i", 0.1963, 0.2349, 0.4706], ["C", "2i", 0.2242, 0.1228, 0.366], ["C", "2i", 0.2308, 0.7123, 0.5167], ["C", "2i", 0.2799, 0.4129, 0.1201], ["C", "2i", 0.302, 0.8442, 0.6743], ["C", "2i", 0.414, 0.726, 0.1056], ["H", "2i", 0.0492, 0.4056, 0.6491], ["H", "2i", 0.1735, 0.3048, 0.0577], ["H", "2i", 0.224, 0.0691, 0.8888], ["H", "2i", 0.2804, 0.4546, 0.2406], ["H", "2i", 0.312, 0.323, 0.5633], ["H", "2i", 0.362, 0.1227, 0.3764], ["H", "2i", 0.4052, 0.836, 0.0344], ["H", "2i", 0.4181, 0.3886, 0.1453], ["H", "2i", 0.4057, 0.755, 0.225], ["H", "2i", 0.4598, 0.3261, 0.8675], ["O", "2i", 0.2456, 0.5224, 0.8199], ["O", "2i", 0.3279, 0.6569, 0.4627], ["O", "2i", 0.4653, 0.8992, 0.7666], ["N", "2i", 0.0429, 0.6766, 0.4554], ["S", "2i", 0.2168, 0.5742, 0.9744], ["F", "2i", 0.1074, 0.9057, 0.1455]], "relaxed_in": "r²SCAN+rVV10", "starting_structure": "a measured one from the Crystallography Open Database"}, "values": {"r²SCAN_gap_without_the_coupling_eV": 1.68, "r²SCAN_gap_with_the_coupling_eV": 1.68, "valence_top_at": "zone-boundary point k = (0, 0, 0.5)", "conduction_bottom_at": "zone-boundary point k = (0.5, 0, −0.5)", "valence_spin_splitting_meV": 0, "valence_spin_splitting_coefficient_α_eV_Å": 0, "conduction_spin_splitting_meV": 0, "conduction_spin_splitting_coefficient_α_eV_Å": 0}, "ground_state": {"method": "r²SCAN+rVV10", "program": "dft", "energy_above_hull_meV_per_atom": 273, "magnetic_order": "none"}, "notes_on_the_results": {"notes": ["Without the coupling, neither edge is a threefold level that lies clear of the other bands, so no split-off energy is given.", "The remaining notes are on the crystal's structure and ground state.", "Its volume ends 5% smaller than in the measured structure from which it began. The calculation leaves out thermal and zero-point expansion.", "In our tests on crystals of molecules, so narrow a gap in r²SCAN+rVV10 was typically 25 to 40% narrower than HSE06's, which may itself be too narrow."]}, "run_times": {"this_property": ["r²SCAN single point, 2 runs (52 atoms): 7 s (3×3×3 k-mesh) and 40 s (96 k-points) on 16 vCPUs.", "r²SCAN single point with band energies, 2 runs (52 atoms, 3×3×3 k-mesh): 11 s (bands at 38 k-points) and 22 s (bands at 107 k-points) on 16 vCPUs (AMD EPYC).", "r²SCAN+SOC single point with band energies (52 atoms, 3×3×3 k-mesh, with a search for the band edges over many further k-points): 17 s on 16 vCPUs (AMD EPYC).", "Together these used 26 vCPU-minutes."]}}